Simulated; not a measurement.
{"formula": "Ba2ZrRuO6", "space_group": "Fm-3m", "property": "dilute substitutional solute", "of": {"solute": "B", "on_the_site_of": "O"}, "method": {"name": "r²SCAN supercell, relaxed in a fixed cell and corrected for its strain", "program": "dft", "known_error": "In pure non-magnetic metals, plain r²SCAN missed 22 measured heats of solution by 0.13 eV on average and up to 0.5, 32 changes of volume by 0.6 Å³ and up to 3.8, with transition metals' the worst, and 18 bindings with a vacancy by 0.07 eV and up to 0.2, and all three heats at saturation were 0.3 to 0.7 eV too high; no compound was checked; no magnet was checked in this functional."}, "notes": ["One atom of B took the place of one of O in a ferromagnetic supercell of 60 atoms that repeats every 10.0 Å, and the atoms were relaxed in the fixed cell.", "The remaining notes are on the crystal's structure and ground state.", "Without a U, r²SCAN can turn an insulating oxide or halide with moments into a metal.", "r²SCAN can give a metal moments that are too large, or that the real one lacks, and can choose the wrong order."], "caution": "The crystal's structure or ground state is in some doubt; see the notes after the results.", "structure": {"cell": {"a": 8.195}, "sites": [["Ba", "8c", 0.25, 0.25, 0.25], ["Zr", "4a", 0, 0, 0], ["Ru", "4b", 0.5, 0.5, 0.5], ["O", "24e", 0.2554, 0, 0]], "relaxed_in": "r²SCAN", "starting_structure": "a calculated one from the Alexandria database"}, "values": {"replaces": "O", "heat_of_solution_from_its_element_eV": 3.82, "chemical_potential_of_the_replaced_atom_for_that_heat_from_its_element_eV": -2.23, "heat_of_solution_at_saturation_eV": 8.23, "change_of_volume_Å3_per_solute_atom": 10.1}, "ground_state": {"method": "r²SCAN", "program": "dft", "energy_above_hull_meV_per_atom": 0, "magnetic_order": "ferromagnetic"}, "notes_on_the_results": {"notes": ["Its heat of solution on O is 3.82 eV, counted from α-rhombohedral B (space group R-3m). That is for the growth of the host that favours the solute most, with a chemical potential, counted from the element at 0 K, of −2.23 eV for O, in equilibrium with elemental Ru, solid BaZrO₃ from the Materials Project, solid Ba₄ZrRu₃O₁₂ from the Materials Project and solid Ba₄Ru₃O₁₀ from the Materials Project. At saturation the heat on O is 8.23 eV, with chemical potentials, counted from the elements at 0 K, of −4.17 eV for B and −2.00 eV for O, in equilibrium with elemental Ru, solid BaZrO₃ from the Materials Project, solid Ba₄ZrRu₃O₁₂ from the Materials Project, solid Ba₃(BO₃)₂ from our own calculations and solid Ba₇Zr(BO₃)₆ (structure by analogy). That heat depends on how stable solid Ba₃(BO₃)₂ and solid Ba₇Zr(BO₃)₆ really are, for which only a predicted structure was used. The higher the heat at saturation, the less dissolves there. The other elements' sites weren't calculated, and may be cheaper.", "Relaxing moves the nearest atoms: 1 Ru by 0.13 Å inwards; 1 Zr by 0.17 Å outwards. The B ends 0.12 Å off the site, and as nearest neighbours has 1 Ru at 1.75 Å and 1 Zr at 2.39 Å. By the cell's stress and the host's bulk modulus, each atom of B would swell the crystal by 10.1 Å³, or 73% of a mean atom's volume. For the fixed cell's strain, 0.04 eV has been taken off its energy there. For a large misfit, larger cells changed the heats by up to 0.2 eV in our three tests, and may change them by more. The B has next to no moment. It changes the crystal's net moment by −1.00 μB.", "No site between the atoms was calculated. The cell was relaxed again after the B had been pushed 0.3 Å off its place, so that no symmetry could hold it. That gained no more than 0.02 eV. A lower form may still have been missed. Zero-point motion and the entropy of vibrations are left out.", "The remaining notes are on the crystal's structure and ground state.", "The Ru ions lie on a symmetry axis and, by a rough count from the net moment, may have their d level partly filled. Uniform strains that split it led to no clearly lower state, but no run started from a Jahn–Teller distortion that alternates from ion to ion. So r²SCAN could have missed a gap that needs such a distortion, or an order of the orbitals or charges.", "The ground state leaves out spin–orbit coupling, which is strong on Ru, and can change or remove the moments, and with them the order and any gap."]}, "run_times": {"this_property": ["Choice of a supercell: 2 s on 16 vCPUs (Intel Xeon).", "r²SCAN single point, 3 runs (10 atoms, 1,152 k-points, spin-polarised): 2.4 to 3.2 min each on 4 vCPUs (Intel Xeon), summing to 8.1 min.", "r²SCAN single point (60 atoms, 192 k-points, spin-polarised): 7.3 min on 16 vCPUs (Intel Xeon).", "r²SCAN relaxation in a fixed cell, 3 runs (60 atoms, 3×3×3 k-mesh, spin-polarised): from 2.1 min (6 steps) to 4.9 min (10 steps) on 16 vCPUs, summing to 12 min.", "Together these used 5.7 vCPU-hours.", "Its runs, timed or not, include those on the perfect crystal, but not any shared ones behind its elements' energies and its competing phases."]}}